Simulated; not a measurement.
{"formula": "Rb3Y3PuO8", "space_group": "R-3m", "property": "refractive index and optical absorption", "method": {"name": "r²SCAN by independent particles, moved to HSE06's gap, without excitons, local fields, phonons or spin–orbit coupling", "program": "dft", "known_error": "We have no test on magnets, and in our tests on 54 other crystals with direct gaps over 1.2 eV, it missed the refractive index measured below the gap by 3% on average."}, "notes": ["Spin–orbit coupling, which is left out, splits a partly filled f shell, and may change the gap and this spectrum markedly.", "The onsets share the error of HSE06's gap. We have no test on such magnets, and in our tests on four magnetic dioxides of actinides HSE06 missed the measured gap by 0.3 eV on average.", "Coordinates of k are in the reciprocal axes of the conventional cell.", "The remaining notes are on the crystal's structure and ground state.", "A partly filled 5f shell has several states in r²SCAN, and a calculation can end in one that is up to 0.1 eV per atom above the lowest, with another gap and another ranking of the magnetic orders.", "r²SCAN puts the filled 5f levels of plutonium too high and the empty ones too low, so the real gap may be much wider than r²SCAN's, as it was by 1.5 to 2 eV in our tests of three dioxides.", "r²SCAN can choose the wrong magnetic order, or give one to a crystal that really has none."], "caution": "Some of these results are doubtful; see the notes after them.", "values": {"refractive_index_at_long_wavelengths": 1.76, "electronic_permittivity": 3.11, "refractive_index_at_589_nm": 1.79, "refractive_index_at_589_nm_by_polarisation": {"across c": 1.82, "along c": 1.71}, "birefringence_at_long_wavelengths": 0.105, "birefringence_at_589_nm": 0.116, "abbe_number": 43, "onset_of_direct_absorption_at_1_per_μm_eV": 3.6, "onset_above_band_gap_eV": 0.28, "onset_of_direct_absorption_at_10_per_μm_eV": 6.04, "direct_absorption_at_589_nm_per_μm": 0, "efficiency_of_an_ideal_solar_cell_0.5_μm_thick_by_direct_absorption_percent": 0.7}, "structure": {"cell": {"a": 6.953, "c": 19.758}, "sites": [["Rb", "9d", 0.5, 0, 0.5], ["Y", "9e", 0.5, 0, 0], ["Pu", "3a", 0, 0, 0], ["O", "6c", 0, 0, 0.2765], ["O", "18h", 0.1623, 0.8377, 0.0555]], "relaxed_in": "r²SCAN", "starting_structure": "a calculated one from the Alexandria database"}, "ground_state": {"method": "r²SCAN", "program": "dft", "energy_above_hull_meV_per_atom": 29, "magnetic_order": "ferromagnetic", "kind_of_order_is_decided_in_this_method": false}, "notes_on_the_results": {"notes": ["Every transition is moved up by 2.20 eV, which makes the least direct gap 3.53 eV, as in HSE06. The band gap in HSE06 is 3.32 eV, and without phonons nothing is absorbed between the two.", "The transition across r²SCAN's least direct gap, at the zone-boundary point k = (0, 0.5, 1), is forbidden or nearly so: its Kane energy 2|p|²/m is under 0.01 eV. No transition at that point up to 3.0 eV higher has a mean Kane energy of 1 eV.", "Some polarisation reaches 1 per μm at 3.58 eV, but from 4.46 to 4.88 eV none does, and only at 5.52 eV do they all. By axis, it is first reached at 3.59 eV across c and 5.47 eV along c. In between, the strongest absorption falls back to 0.08 per μm, at 4.14 eV.", "Up to 11 eV, the mean ε₂, smoothed by 0.1 eV, has peaks of 0.21 at 3.8 eV, 2.7 at 8.3 eV and 2.9 at 9.2 eV.", "The shift exceeds the gap that it corrects, so the strength of the absorption near the edge is uncertain. Where that absorption is strong, the index is uncertain too, even at long wavelengths. In a magnet one shift for all transitions is crude, and those within an ion's own shell, which colour many such crystals, are missing. Its magnetic order, with its orbitals, has less symmetry than the given structure, and so adds to any difference between polarisations. Domains, or warmth, would average that part out. With Pu, spin–orbit coupling could lower the edge by anything from almost nothing to about 1.2 eV, and no value from this spectrum is corrected for that. If p, d or f levels of Pu form a band edge, spin–orbit coupling mixes them, which can brighten a weak or forbidden transition, though not one that parity forbids, and can shrink the spread between polarisations. r²SCAN misplaces the f levels of Pu, so the transitions from or to them are unreliable.", "The order of its spins splits polarisations that the given structure makes alike, so the spread of the onsets is unsure, and the birefringence may owe something to that order.", "A weaker band lies below the main absorption, and the onset at 1 per μm may be either's.", "The remaining notes are on the crystal's structure and ground state.", "The ground state's moments on plutonium are the spins alone, without the orbital moments that spin–orbit coupling brings. The real moments on plutonium, and their order, may be quite different, or they may vanish.", "The magnetic order is undecided, since the lowest states are too close to rank with confidence.", "The gap depends on the order: in r²SCAN and on the same k-points, another state, with opposed spins and no net moment, has a gap that is 0.11 eV wider."]}, "run_times": {"this_property": ["HSE06 single point with band energies, 2 runs (15 atoms, 3×3×3 k-mesh, bands at 7 k-points, spin-polarised): 5.4 to 7.5 min each on 16 vCPUs (Intel Xeon).", "PBEsol+U single point, 2 runs (15 atoms, 16 k-points, spin-polarised): 26 to 30 s each on 4 vCPUs (Intel Xeon).", "PBEsol+U search for the lowest filling of the orbitals (15 atoms, 16 k-points, spin-polarised, light settings): 92 s on 4 vCPUs (Intel Xeon).", "r²SCAN single point with independent-particle optics, 2 runs (15 atoms, 135 k-points, spin-polarised): 76 s (1 k-point for the optics, 48 empty bands) and 9.0 min (82 empty bands, k·p interpolation between the k-points) on 16 vCPUs (Intel Xeon).", "Together these used 6.3 vCPU-hours."]}}